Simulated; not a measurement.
{"property": "capture of carriers at a defect's level", "host": "monoclinic HfO₂", "formula": "HfO2", "space_group": "P2_1/c", "defect": "In on a site of Hf next to Sr on a site of Hf", "symbol": "In_Hf–Sr_Hf", "level": "(0/-1)", "method": "Every value is calculated by DFT, and not measured, in our plane-wave PAW DFT code. Each is under its method's name: the screened hybrid HSE06; DD-r²SCAN, which is r²SCAN with a share of 1/ε∞ = 0.22 of unscreened exact exchange; the middle-range hybrid HISS; or plain r²SCAN, whose gap is too narrow. The cell has 144 sites, on r²SCAN's lattice, with one mean-value k-point and smooth cutoffs centred on 510 eV (HSE06 and HISS) and 540 eV (DD-r²SCAN and r²SCAN). Each charge's start came from a search of many sites, shapes and spins in r²SCAN and HSE06, on an earlier build. HSE06 relaxed those starts. To find two states that a downhill path joins, one charge's structure is then given the other charge and relaxed. Each method relaxed both states at those spins, and followed each along the line through the minima, with closed shells kept unpolarised. Lower electronic states were searched for at both minima's structures, and not at the other points. The points take a looser SCF tolerance than the default, which moved a test's energy by under 0.2 meV. Where the carrier leaves its orbital on the defect, the difference of the two curves is extended as a straight line. Levels have Kumagai and Oba's correction (Phys. Rev. B 89, 195205), and count from that method's own band edges. The ions beyond the cell are added, as a second vibration that a point charge displaces, to the relaxation energies, Huang–Rhys factors, light, barriers and cross-sections. Cross-sections follow Alkauskas, Yan and Van de Walle (Phys. Rev. B 90, 075202), on each method's anharmonic curves. All take HSE06's electron–phonon coupling with the bands within 26 meV of the edge, uncorrected for the cell's charge, and a point charge's Sommerfeld factor at HSE06's harmonic mean mass. That analysis is by our own code. There is no spin–orbit coupling, dispersion term, vibrational entropy or narrowing of the gap by vibrations.", "lab_check": {"result": "This kind missed most of the marks that were set before it was compared with measurements. Only its levels passed. The figures are HSE06's, mostly for Si, Ge and GaN, and no gate oxide or silicon nitride was checked.", "levels": "Passed in HSE06 and DD-r²SCAN, and missed in the other two. 55 of 57 were found, and missed by 0.13 eV on average (10% of the gap), and by up to 0.67. DD-r²SCAN's missed by 0.13, HISS's by 0.18 and r²SCAN's by 0.28. Differences within a host missed by 0.14 eV, which is 90% of their mean size, though those over 0.2 eV had the right sign in 93% of pairs. The only three in oxides (Ga₂O₃ and ZnO) were all about 0.4 eV too shallow (34 to 71% of their depth). HSE06's gaps of GaN and AlN are 8% too narrow, and the other hybrids' 5 to 16% too wide. Oxides' gaps may be further off.", "relaxation_energies": "Missed. 20 were too large by 0.17 eV on average (53% of the measured mean), as an offset and not a factor, and the other hybrids' were larger still. In GaN about 0.07 eV of that comes from how the measured ones are defined. Changes within a host were good to 28%, and those over 0.1 eV had the right sign in 96% of pairs. Ten phonon energies were 37% too low, largely as they leave out the ions beyond the cell.", "light": "Missed. All 16 energies were too low, by 0.45 eV on average (17%; DD-r²SCAN's missed by 12% and HISS's by 11%) and by up to 1.3 in ZnO, though changes over 0.2 eV within a host all had the right sign. Ten widths in GaN were within 11% on average, but their order was unreliable.", "cross_sections": "Missed badly. 30 of 44 got a value. The 16 that release under three times their relaxation energy were off by a median factor of 10, and by up to 10⁵. The other 14 were off by a median factor of about 6,000, and by up to 10¹⁰ or more, nearly all too low, as were all 7 at attractive centres.", "barriers": "Missed. The cross-sections' own had a value for only 11, which missed by 0.02 eV on average, or as much as their size. Of the 16 classical barriers on the curves, 8 were under 0.1 eV, and the rest were 0.12 to 2.3 eV. So a high barrier or a small cross-section here doesn't show that the real capture is slow."}, "known_error": "A random sample, of 69 levels of 25 defects, was repeated in HSE06 in a cell about twice as large, at one k-point. In gaps over 2 eV the levels moved by 0.3% of the gap on average, the relaxation energies by 1.5% of their mean and the barriers by 5% of theirs. In narrower gaps those were 1.3%, 7% and 27%, the last mostly in a few cases. Cross-sections typically moved under twofold, but at worst by over 10⁵ (in Ge). By the later, fuller set of those repeats, about one in nine distances between the minima, and one in seven Huang–Rhys factors, moved by 10% or more. Searching 26 crossings in all coordinates changed their barriers by about 20% of their mean, and lowered 5 by over 0.1 eV. In a small cell, VASP's HSE06 repeated 172 sums of the two relaxation energies to 0.3% of their mean in the wider gaps, and to 0.5% in the narrower. In one more it ended in another electronic state, and was 55% higher. A barrier that rests on an extended curve is rough. Searching 61 defects again, with three times the random moves, found a lower state at 7 of their 183 stable charges (4%).", "definitions": "Q is the mass-weighted distance along the straight line from the higher charge's minimum (x = 0) to the lower's (x = 1). A charge's relaxation energy is its energy at the other's structure above its own minimum. Its phonon energy is from the cell's curvature along Q about that minimum, and its Huang–Rhys factor counts the phonons in its relaxation. A barrier on the curves is the least classical energy at which the two states meet, with the carrier at its band's edge. Tunnelling or a crossing off the line can make a real activation energy far lower, and a repulsive centre's field adds to it. Marcus's is (released − λ)²/4λ, for the mean relaxation energy λ, where the two are within twofold. A capture is inverted if it releases more than the final charge's relaxation energy. Light's energies are vertical ones, between the level and that band's edge. They're given where they lie in the gap and both charges keep the carrier on the defect, and don't show that it glows. A width is at half height, for a Gaussian. It takes one vibration along the line for all those in the cell, and so is narrower than they would give wherever soft and stiff ones both take part. A cross-section is for direct capture by many phonons alone, into one final structure, and is the coefficient over √(3kT/m), with the density-of-states mass. It leaves out capture through excited or hydrogen-like states, other vibrations, Auger capture and light, so a real one can be far larger. The carrier is taken to be in its band, though many oxides trap holes by themselves. A host's atom between the sites, with an empty site beside it, has sometimes just swung aside by about 1 Å, with its bonds whole. A small v is a vacancy.", "notes_with_values_in_HSE06_unless_they_name_another_method": ["In this host HSE06 traps a hole with no defect, about 0.11 eV from its band's edge. So a defect binds one only by as much as its level is deeper than that.", "Some of these results are doubtful; see the notes after them."], "band_gap_eV": {"HSE06": 5.72, "DD-r²SCAN": 6.58, "HISS": 6.58, "r²SCAN": 4.59}, "level_above_valence_band_eV": {"HSE06": 0.64, "DD-r²SCAN": 1.11, "HISS": 1.13, "r²SCAN": 0.03}, "distance_between_the_minima_u½Å": {"HSE06": 3.51, "DD-r²SCAN": 3.49, "HISS": 3.57, "r²SCAN": 2.78}, "longest_move_of_an_atom_Å": {"HSE06": 0.21, "DD-r²SCAN": 0.18, "HISS": 0.15, "r²SCAN": 0.15}, "part_of_each_relaxation_energy_from_ions_beyond_the_cell_eV": 0.28, "states": [{"charge": 0, "net_spin_μB": 1, "structure_in_HSE06": "One O lies between the sites, with 1 O at 1.46 Å, 1 In at 2.09 Å, 2 Hf at 2.10 to 2.74 Å and 1 Sr at 2.79 Å. One In lies 0.41 Å from a 7-fold site of Hf, with 6 O at 2.05 to 2.30 Å. One Sr lies 0.40 Å from a 7-fold site of Hf, with 8 O at 2.27 to 3.06 Å. A 3-fold site of O is empty, 1.10 Å from the O, 2.37 Å from the In and 1.73 Å from the Sr.", "relaxation_is_a_rough_one_from_an_extended_curve_in": "HSE06, DD-r²SCAN, HISS and r²SCAN", "relaxation_energy_eV": {"HSE06": 1.2, "DD-r²SCAN": 1.27, "HISS": 1.36, "r²SCAN": 0.73}, "phonon_energy_meV": {"HSE06": 25, "DD-r²SCAN": 26, "HISS": 27, "r²SCAN": 18}, "Huang_Rhys_factor": {"HSE06": 40.0, "DD-r²SCAN": 41.0, "HISS": 43.0, "r²SCAN": 29.0}}, {"charge": -1, "net_spin_μB": 0, "structure_in_HSE06": "One O lies between the sites, with 1 O at 1.46 Å, 1 In at 2.10 Å, 2 Hf at 2.11 to 2.74 Å and 1 Sr at 2.77 Å. One In lies 0.41 Å from a 7-fold site of Hf, with 6 O at 2.04 to 2.30 Å. One Sr lies 0.37 Å from a 7-fold site of Hf, with 7 O at 2.26 to 2.77 Å. A 3-fold site of O is empty, 1.10 Å from the O, 2.38 Å from the In and 1.71 Å from the Sr.", "relaxation_energy_eV": {"HSE06": 1.51, "DD-r²SCAN": 1.43, "HISS": 1.48, "r²SCAN": 1.03}, "phonon_energy_meV": {"HSE06": 29, "DD-r²SCAN": 29, "HISS": 29, "r²SCAN": 29}, "Huang_Rhys_factor": {"HSE06": 45.0, "DD-r²SCAN": 43.0, "HISS": 45.0, "r²SCAN": 29.0}}], "electron_capture": {"reaction": "In_Hf–Sr_Hf(0) + e⁻ → In_Hf–Sr_Hf(-1)", "centre": "neutral", "energy_released_eV": {"HSE06": 5.08, "DD-r²SCAN": 5.47, "HISS": 5.45, "r²SCAN": 4.55}, "barrier_rests_on_an_extended_curve_in": "r²SCAN", "barrier_on_the_curves_eV": {"DD-r²SCAN": "over 2.5", "HISS": "over 2.5"}, "Marcus's_barrier_eV": {"HSE06": "over 2.5", "DD-r²SCAN": "over 2.5", "HISS": "over 2.5", "r²SCAN": "over 2.5"}, "emitted_light_eV": {"HSE06": 3.57, "DD-r²SCAN": 4.04, "HISS": 3.97, "r²SCAN": 3.52}, "its_width_at_0_K_eV": {"HSE06": 0.59, "DD-r²SCAN": 0.56, "HISS": 0.56, "r²SCAN": 0.56}, "doubts_on_the_cross_section": "In HSE06 the capture releases over three times its relaxation energy, where one vibration gives far too little, and other routes usually take over.", "direct_multiphonon_cross_section_at_300_K_cm²": {"HSE06": "under 1e-24", "DD-r²SCAN": "under 1e-24", "HISS": "under 1e-24", "r²SCAN": "under 1e-24"}, "in_HSE06": {"coupling_eV_per_u½Å": 0.01, "coupling_taken_at": "In_Hf–Sr_Hf(0)", "Sommerfeld_factor_at_300_K": 1.0}}, "hole_capture": {"reaction": "In_Hf–Sr_Hf(-1) + h⁺ → In_Hf–Sr_Hf(0)", "centre": "attractive", "energy_released_eV": {"HSE06": 0.64, "DD-r²SCAN": 1.11, "HISS": 1.13, "r²SCAN": 0.03}, "barrier_rests_on_an_extended_curve_in": "HSE06, DD-r²SCAN, HISS and r²SCAN", "barrier_on_the_curves_eV": {"HSE06": 0.07, "DD-r²SCAN": 0.01, "HISS": 0.01}, "Marcus's_barrier_eV": {"HSE06": 0.09, "DD-r²SCAN": 0.01, "HISS": 0.01, "r²SCAN": 0.2}, "absorbed_light_that_frees_the_carrier_eV": {"HSE06": 2.15, "DD-r²SCAN": 2.54, "HISS": 2.61, "r²SCAN": 1.07}, "doubts_on_the_cross_section": "A value over 1.4e-14 cm² passes what s-wave scattering allows at 300 K, so it only shows that the capture is very fast.", "direct_multiphonon_cross_section_at_300_K_cm²": {"HSE06": 1.5e-13, "DD-r²SCAN": 1.6e-12, "HISS": 1.4e-12, "r²SCAN": 1.9e-15}, "its_range_among_the_hybrids_in_decades": 1.0, "in_HSE06": {"coupling_eV_per_u½Å": 0.057, "coupling_taken_at": "In_Hf–Sr_Hf(0)", "Sommerfeld_factor_at_300_K": 15.0, "coefficient_at_300_K_cm³_per_s": 9.9e-07, "cross_section_cm²": {"150 K": 1.3e-13, "450 K": 1.6e-13}, "its_activation_energy_near_300_K_eV": 0.01}}, "agreement_between_methods": {"the_level_lies": {"in the gap's lower half": "HSE06, DD-r²SCAN, HISS and r²SCAN"}, "the_lower_barrier_on_the_curves_is": {"the hole's": "HSE06, DD-r²SCAN, HISS and r²SCAN"}, "the_electron's_capture_is": {"inverted": "HSE06, DD-r²SCAN, HISS and r²SCAN"}, "the_hole's_capture_is": {"not inverted": "HSE06, DD-r²SCAN, HISS and r²SCAN"}, "range_of_λ_among_the_hybrids_as_percent_of_its_mean": 5}, "atoms_in_HSE06": {"orbital_that_takes_the_carrier": "By Löwdin's projections at x = 0.5 and one k-point, which can make like atoms differ, it has 54% on O12 (mostly p) and 21% on O9 (mostly p), and 17% on the half of the atoms that is furthest from the defect.", "bonds_and_near_distances_that_change_most_Å_from_0_to_-1": ["O9–O12 2.16 → 2.40", "Hf4–O12 2.154 → 2.001", "Hf2–O12 2.315 → 2.169", "O6–Sr1 3.056 → 3.198", "O14–Hf3 2.151 → 2.270", "O9–Sr1 2.400 → 2.307", "O13–Hf2 2.098 → 2.180"], "columns": "atom | place at x = 0, in Å from the defect's middle | move to x = 1, in Å | moments at x = 0 and 1, in μB | Bader charges likewise", "nearest_atoms": ["O1 | -0.87 0.13 -0.57 | 0.01 0.00 0.00 | 0.00 0.00 | -0.73 -0.73", "In1 | -0.96 -1.54 0.69 | -0.03 0.00 0.00 | 0.00 0.00 | 2.02 2.02", "Sr1 | 1.65 1.10 0.14 | -0.02 0.04 -0.05 | 0.01 0.00 | 1.63 1.62", "O2 | -2.13 0.03 -1.29 | 0.00 0.00 0.00 | 0.00 0.00 | -0.76 -0.76", "O3 | 0.99 -2.14 0.67 | -0.06 -0.07 0.03 | 0.00 0.00 | -1.36 -1.36", "O4 | -2.16 -2.88 1.71 | -0.02 -0.01 0.01 | 0.00 0.00 | -1.38 -1.38", "Hf1 | -0.53 1.07 -2.42 | -0.01 0.00 -0.01 | 0.00 0.00 | 2.72 2.71", "O5 | -1.71 -2.65 -0.99 | -0.01 -0.01 0.00 | 0.00 0.00 | -1.39 -1.39", "O6 | -0.03 -0.36 2.23 | -0.07 -0.05 0.05 | 0.01 0.00 | -1.37 -1.37", "O7 | 0.66 3.04 0.78 | 0.01 0.02 0.00 | 0.00 0.00 | -1.35 -1.35", "O8 | -2.59 -0.11 1.48 | -0.02 0.01 -0.01 | 0.00 0.00 | -1.40 -1.40", "O9 | 2.92 -0.27 1.65 | -0.20 0.03 -0.06 | 0.26 0.00 | -1.23 -1.39", "O10 | 1.11 2.02 -2.02 | 0.00 0.01 -0.06 | 0.00 0.00 | -1.34 -1.35", "O11 | 3.09 -0.32 -1.23 | 0.00 0.01 0.01 | 0.00 0.00 | -1.40 -1.40", "Hf2 | 4.20 -1.28 0.34 | -0.03 0.06 0.11 | 0.00 0.00 | 2.76 2.77", "Hf3 | 3.66 1.08 3.13 | 0.04 -0.12 -0.08 | 0.00 0.00 | 2.77 2.77", "O12 | 4.96 -0.42 2.35 | 0.03 -0.09 -0.02 | 0.62 0.00 | -0.95 -1.36", "O13 | 3.51 -2.76 -0.98 | -0.01 0.01 0.03 | 0.00 0.00 | -1.40 -1.41", "O14 | 2.58 2.51 4.31 | 0.01 -0.02 -0.02 | 0.00 0.00 | -1.41 -1.41", "Hf4 | 6.67 -1.70 2.62 | -0.06 0.06 -0.01 | 0.02 0.00 | 2.75 2.76", "O15 | 5.41 -3.11 3.34 | 0.01 -0.03 0.00 | 0.01 0.00 | -1.36 -1.37"]}, "curves_in_HSE06": {"columns": "x | Q in u½Å | the cell's energy in eV above its own minimum, of In_Hf–Sr_Hf(0) | of In_Hf–Sr_Hf(-1). Brackets mark a point that the curve leaves out, as one charge's electrons are changing their state there or before it, and a dash one that wasn't obtained.", "points": ["-1.57 | -5.53 | 2.608 | 7.797", "-1.17 | -4.11 | 1.409 | 5.638", "-0.78 | -2.75 | 0.611 | 3.828", "-0.40 | -1.40 | 0.154 | 2.376", "0.00 | 0.00 | 0.000 | 1.225", "0.25 | 0.88 | 0.056 | 0.694", "0.50 | 1.76 | 0.213 | 0.311", "0.75 | 2.64 | (0.424) | 0.078", "1.00 | 3.51 | (0.514) | 0.000", "1.33 | 4.69 | (0.670) | 0.145", "1.68 | 5.90 | (1.118) | 0.608", "2.02 | 7.11 | (1.898) | 1.410", "2.37 | 8.34 | – | 2.612"]}, "host_crystal": {"primitive_cell_Å": ["5.1136 0.0000 -0.0068", "0.0000 5.1816 0.0000", "-0.8647 0.0000 5.2237"], "supercell_matrix": [[-1, 2, -1], [1, 2, 1], [2, -1, -1]], "nearest_image_Å": 12.4, "means_over_directions_in_r²SCAN": {"optical_permittivity": 4.55, "static_permittivity": 17.6, "mean_longitudinal_optical_phonon_meV": 83}, "masses_of_one_band_and_valley_in_HSE06": {"electron": {"density_of_states": 1.6, "harmonic_mean": 1.3}, "hole": {"density_of_states": 3.1, "harmonic_mean": 2.7}}}, "notes_on_the_results": {"notes_with_values_in_HSE06_unless_they_name_another_method": ["This In_Hf–Sr_Hf(0) lies 0.11 eV above the lowest that was found at that charge, and so is metastable. The level between the two charges' lowest states is at 0.75 eV from the valence band's edge."]}, "run_times": ["HSE06 relaxation and search for lower electronic states in our DFT code, 4 runs (144 atoms): 34 to 77 s each on one H100.", "HSE06 in our DFT code: both charges' relaxations, the points of both curves, and the searches for lower electronic states (144 atoms): 251 s on one H100.", "HSE06 relaxation of the perfect supercell, and band edges in the primitive cell, in our DFT code (144 atoms): 19 s on one H200.", "HSE06 electron–phonon couplings with the band edges in our DFT code (144 atoms): 144 s on one H100.", "DD-r²SCAN in our DFT code: both charges' relaxations, the points of both curves, and the searches for lower electronic states (144 atoms): 335 s on one H100.", "DD-r²SCAN relaxation of the perfect supercell, and band edges in the primitive cell, in our DFT code (144 atoms): 17 s on one H200.", "HISS in our DFT code: both charges' relaxations, the points of both curves, and the searches for lower electronic states (144 atoms): 322 s on one H100.", "HISS relaxation of the perfect supercell, and band edges in the primitive cell, in our DFT code (144 atoms): 49 s on one H200.", "r²SCAN in our DFT code: both charges' relaxations, the points of both curves, and the searches for lower electronic states (144 atoms): 1,126 s on 32 vCPUs (Intel Xeon 6975P-C).", "r²SCAN relaxation of the perfect supercell, and band edges in the primitive cell, in our DFT code (144 atoms): 20 s on 32 vCPUs (AMD EPYC)."]}